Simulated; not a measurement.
{"formula": "Sr6TeSe2S3", "space_group": "C2/m", "property": "band gap under pressure", "method": {"name": "r²SCAN+rVV10, from cells of slightly less and more volume with the shape and atoms relaxed, at 0 K", "program": "dft", "known_error": "In our tests of r²SCAN on nine mostly stiff crystals without moments, the gap's dE/d ln V was on average 1.0 eV from the measured one and its dE/dP 7 meV per GPa, though a soft crystal's error per GPa can be many times that."}, "notes": ["The slopes leave out spin–orbit coupling, which can change them.", "The remaining notes are on the crystal's structure and ground state.", "The gap in r²SCAN+rVV10 is typically 20 to 30% too narrow, by our tests.", "With spin–orbit coupling a gap in r²SCAN+rVV10 is usually too narrow, so it needn't be nearer the real one than the gap without."], "structure": {"cell": {"a": 19.126, "b": 4.38, "c": 8.785, "beta": 103.4}, "sites": [["Sr", "4i", 0.1659, 0, 0.5874], ["Sr", "4i", 0.1728, 0, 0.0819], ["Sr", "4i", 0.4981, 0, 0.2666], ["Te", "2a", 0, 0, 0], ["Se", "4i", 0.3329, 0, 0.6651], ["S", "2c", 0, 0, 0.5], ["S", "4i", 0.3334, 0, 0.1686]], "relaxed_in": "r²SCAN+rVV10", "starting_structure": "a calculated one from the Alexandria database"}, "values": {"gap_slope_with_pressure_meV_per_GPa": -56.1, "gap_slope_with_log_volume_eV": 2.68, "least_direct_gap_slope_with_log_volume_eV": 2.56, "hydrostatic_bulk_modulus_GPa": 47.8}, "ground_state": {"method": "r²SCAN+rVV10", "program": "dft", "energy_above_hull_meV_per_atom": 27, "band_gap_eV": 2.25, "band_gap_with_spin_orbit_eV": 2.13, "magnetic_order": "none"}, "notes_on_the_results": {"notes": ["With 2% less and more volume (steps of 0.02 in ln V), and the shape and atoms relaxed, the pressure changes by +1.00 and −0.91 GPa, which is a bulk modulus of 47.8 GPa. Each 1% of volume changes a by 0.34%, b by 0.33% and c by 0.33%, and the angles too.", "The r²SCAN+rVV10 gap changes by −55 meV when squeezed and by +53 meV when stretched, so dE/d ln V is 2.68 eV and dE/dP is −56.1 meV per GPa.", "The least direct gap changes by −52 meV when squeezed and by +50 meV when stretched, so its dE/d ln V is 2.56 eV and its dE/dP is −53.6 meV per GPa."]}, "run_times": {"this_property": ["r²SCAN+rVV10 relaxation in a fixed cell, 7 runs (12 atoms, 120 k-points): from 15 s (1 step) to 27 s (3 steps) on 16 vCPUs (AMD EPYC), summing to 2.2 min.", "r²SCAN+rVV10 single point with band energies, 3 runs (12 atoms, bands at 33 k-points): from 8 s to 11 s (both of those: 36 k-points) on 16 vCPUs (AMD EPYC), summing to 28 s.", "Together these used 43 vCPU-minutes."]}}